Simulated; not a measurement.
{"formula": "CuBSeS", "space_group": "Cc", "property": "spontaneous polarisation and its reversal", "method": {"name": "r²SCAN, by the Berry phase along a path from a relaxed non-polar structure, at 0 K", "program": "The DFT code, with our own scripts for that structure, the path, the branch and the barrier", "known_error": "The error of these figures isn't known, since our tests against measurement counted no such run."}, "notes": ["Of six far references that were found, DFT was given only the one that a learned potential, PET-OMat, chose after relaxing each itself. No value here is the potential's.", "References were sought only in the crystal's primitive cell. An antipolar order that needs a larger cell wasn't tried, and could lie far lower, even below the crystal.", "The search can miss a real ferroelectric, as in our tests it did NaNO₂, which reverses by turning its groups.", "The remaining notes are on the crystal's structure and ground state.", "r²SCAN puts Cu's and Ag's filled d levels too high, so such a compound's gap is typically 0.6 to 1.1 eV too narrow, and can close."], "caution": "Some of these results are doubtful; see the notes after them.", "structure": {"cell": {"a": 7.272, "b": 7.272, "c": 5.846, "beta": 127.08}, "sites": [["Cu", "4a", 0, 0.137, 0], ["B", "4a", 0.0228, 0.385, 0.5011], ["Se", "4a", 0.165, 0.1479, 0.7502], ["S", "4a", 0.1161, 0.4019, 0.2516]], "relaxed_in": "r²SCAN", "starting_structure": "a calculated one from the Open Quantum Materials Database"}, "values": {"spontaneous_polarisation_μC_per_cm2": null, "switching_barrier_upper_bound_meV_per_atom": null, "polar_well_depth_upper_bound_meV_per_atom": null, "ideal_switching_field_upper_bound_MV_per_cm": null}, "ground_state": {"method": "r²SCAN", "program": "dft", "energy_above_hull_meV_per_atom": 35, "magnetic_order": "none"}, "notes_on_the_results": {"notes": ["This run failed a check, so its figures are only in these notes, as calculated, and aren't given as values. The route that was found is so long and so high that it says little of the crystal's own polarisation.", "The polarisation came out as 121 μC/cm², along [−0.5 0 −1]. The polarisation is the change from the reference, a non-polar structure halfway to the reversed crystal, on the one branch that the Berry phase follows over 11 points of a path from there to the crystal, which are interpolated and not relaxed. It is the charge that this route carries, and one that moves other atoms, or turns whole molecules, can give another size or the opposite sign.", "Relaxed with its symmetry held, the reference has space group C2/c, and came out 640 meV per atom above the crystal.", "With its own axes and origin, it has a = 8.447 Å, b = 7.789 Å, c = 7.039 Å and beta = 122.63°, with Cu at 4e (0, 0.1407, 0.25), B at 4e (0, 0.6225, 0.25), Se at 4e (0, 0.8514, 0.25) and S at 4e (0, 0.411, 0.25).", "From the reference to the crystal, the crystal's sites move along the polarisation by Cu +1.17, B +1.16, Se 0.00 and S 0.00 Å, measured from the mean of the S atoms.", "Barrier to reversal: 640 meV per atom, since the reference is the top of the path. Another route could be easier.", "Ideal switching field: 93.6 MV/cm, from the path's steepest slope of the energy against the polarisation, with the whole crystal turning over at once. Real crystals switch at far lower fields, by moving the walls between domains, if they don't break down first.", "The path has a gap at every point that was calculated, and the reference's is 2.13 eV.", "The search found only far references, which take a large shear, or a shift of over 1.2 Å for some atom or 0.56 Å as a root mean square. A real crystal may well not switch by so long a route.", "A path with a barrier of over 300 meV per atom doesn't show that a field could reverse the crystal."]}, "run_times": {"this_property": ["The learned potential PET-OMat, screening of polarisation-switching paths (8 atoms, 6 paths): 36 s on 4 vCPUs (AMD EPYC).", "r²SCAN relaxation, 2 runs (8 atoms): 12 s (45 k-points, 5 steps) and 23 s (75 k-points, 11 steps) on 4 vCPUs (AMD EPYC).", "r²SCAN relaxation (8 atoms, 200 k-points, 5 steps): 14 s on 16 vCPUs (AMD EPYC).", "r²SCAN single point with band energies, 3 runs (8 atoms, 45 k-points): from 7 s (bands at 40 k-points) to 15 s (bands at 108 k-points) on 4 vCPUs (AMD EPYC), summing to 34 s.", "r²SCAN single point with Berry-phase polarisation, 11 runs (8 atoms, 294 k-points): 19 to 33 s each on 4 vCPUs (AMD EPYC), summing to 4.5 min.", "Together these used 29 vCPU-minutes."]}}